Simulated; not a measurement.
{"formula": "Na2ScF5", "space_group": "Cmcm", "property": "electric field gradients and quadrupole couplings", "method": {"name": "r²SCAN", "program": "dft", "known_error": "In our tests on 74 crystals, 83 quadrupole couplings of various elements lay typically 10% from the measured ones, and within 25% four times in five, though small ones can be far off."}, "notes": ["The gradients are for atoms at rest. Vzz is the tensor's principal value of largest size. A coupling is the size of eQVzz/h, for the isotope's tabulated quadrupole moment Q (Stone, IAEA, INDC(NDS)-0833, 2021). A site's number counts its element's sites in the structure's order.", "The remaining notes are on the crystal's structure and ground state.", "The gap of a halide in r²SCAN is typically 25 to 35% too narrow, by our tests."], "values": {"sites": {"Na": {"Vzz_1e21_V_per_m2": 0.57, "asymmetry": 0.37, "Vzz_axis": "along c", "isotope": "23Na", "quadrupole_coupling_size_MHz": 1.43, "highest_NQR_line_MHz": 0.733}, "Sc": {"Vzz_1e21_V_per_m2": 3.81, "asymmetry": 0.64, "isotope": "45Sc", "quadrupole_coupling_size_MHz": 20.3, "highest_NQR_line_MHz": 4.16}, "F1": {"Vzz_1e21_V_per_m2": 4.93, "asymmetry": 0.17}, "F2": {"Vzz_1e21_V_per_m2": 2.06, "asymmetry": 0.52}, "F3": {"Vzz_1e21_V_per_m2": 2.07, "asymmetry": 0.09}}}, "structure": {"cell": {"a": 4.063, "b": 11.255, "c": 10.888}, "sites": [["Na", "8f", 0, 0.14, 0.0602], ["Sc", "4c", 0, 0.8297, 0.25], ["F", "4c", 0, 0.2989, 0.25], ["F", "8f", 0, 0.0457, 0.6234], ["F", "8f", 0, 0.2853, 0.6051]], "relaxed_in": "r²SCAN", "starting_structure": "a calculated one from the Alexandria database"}, "ground_state": {"method": "r²SCAN", "program": "dft", "energy_above_hull_meV_per_atom": 29, "magnetic_order": "none"}, "run_times": {"this_property": ["r²SCAN single point with electric field gradients (16 atoms, 180 k-points): 18 s on 4 vCPUs (Intel Xeon)."]}}